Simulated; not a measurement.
{"formula": "C16H18Cu3N2O18P4", "space_group": "P-1", "property": "altermagnetism and spin splitting", "method": {"name": "r²SCAN+rVV10", "program": "dft", "known_error": "Its classing of a given order agreed with a second analysis for all 137 antiferromagnets in our tests, so it is as sure as the calculated order and structure."}, "notes": ["In the calculated order, spins are parallel out to 4.44 Å, and opposed in all of the Cu2–Cu2 pairs at 5.03 Å and in all at 5.10 Å. An element's sites are numbered as they come in the structure. The real crystal's pattern can be another.", "The remaining notes are on the crystal's structure and ground state.", "r²SCAN binds monovalent Cu in oxides too weakly against divalent Cu and the metal, by about 0.1 eV for each Cu atom in our test against measurement. So it makes Cu₂O unstable against CuO and Cu, though the real one is stable.", "Without a U, the gap in r²SCAN+rVV10 of a compound with moments on an open d shell can be several times too narrow.", "r²SCAN+rVV10 can choose the wrong magnetic order, or give one to a crystal that really has none."], "values": {"is_altermagnet": false, "largest_spin_moment_within_a_sphere_μB": 0.71}, "structure": {"cell": {"a": 8.381, "b": 8.936, "c": 9.492, "alpha": 110.01, "beta": 101.42, "gamma": 108.92}, "sites": [["N", "2i", 0.3122, 0.542, 0.9875], ["H", "2i", 0.1334, 0.5157, 0.6103], ["H", "2i", 0.123, 0.3937, 0.0537], ["H", "2i", 0.1776, 0.6586, 0.2982], ["H", "2i", 0.2818, 0.4314, 0.8842], ["H", "2i", 0.1589, 0.9006, 0.4754], ["H", "2i", 0.3571, 0.9895, 0.9353], ["H", "2i", 0.4058, 0.9527, 0.3519], ["H", "2i", 0.4294, 0.878, 0.7859], ["H", "2i", 0.4963, 0.3074, 0.0739], ["Cu", "1a", 0, 0, 0], ["Cu", "2i", 0.2717, 0.25, 0.5262], ["C", "2i", 0.1998, 0.9131, 0.693], ["C", "2i", 0.2189, 0.5252, 0.085], ["C", "2i", 0.2517, 0.6723, 0.2187], ["C", "2i", 0.3817, 0.9804, 0.8247], ["C", "2i", 0.3804, 0.8349, 0.2492], ["C", "2i", 0.4383, 0.6962, 0.014], ["C", "2i", 0.4792, 0.4383, 0.4128], ["C", "2i", 0.4775, 0.8481, 0.1467], ["P", "2i", 0.0443, 0.7202, 0.7046], ["P", "2i", 0.1035, 0.0756, 0.7327], ["O", "2i", 0.0106, 0.7887, 0.8602], ["O", "2i", 0.0925, 0.0127, 0.38], ["O", "2i", 0.118, 0.3831, 0.4478], ["O", "2i", 0.1227, 0.1396, 0.9086], ["O", "2i", 0.1467, 0.6039, 0.7183], ["O", "2i", 0.2157, 0.234, 0.7103], ["O", "2i", 0.2249, 0.8627, 0.5433], ["O", "2i", 0.387, 0.2771, 0.3661], ["O", "2i", 0.4584, 0.4906, 0.67]], "relaxed_in": "r²SCAN+rVV10", "starting_structure": "a measured one from the Crystallography Open Database"}, "ground_state": {"method": "r²SCAN+rVV10", "program": "dft", "energy_above_hull_meV_per_atom": 209, "magnetic_order": "antiferromagnetic"}, "notes_on_the_results": {"notes": ["It isn't an altermagnet, since a translation takes one spin's atoms to the other's, which makes the two spins' bands the same at every k-point. None of the orders that were searched is one."]}}